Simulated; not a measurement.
{"formula": "Zr6Rh5Au", "space_group": "Immm", "property": "plasma frequency and Fermi velocity", "method": {"name": "r²SCAN", "program": "The DFT code and BoltzTraP2 26.3.1", "known_error": "In our tests on 28 metals, its plasma frequencies missed the measured ones by 13% in the median and were mostly too high, most of all in the magnets Fe and FeSn, at 1.7 and 2.6 times the measured."}, "notes": ["BoltzTraP2 interpolated the bands from 2887 irreducible k-points. The sums over the Fermi surface are at 300 K, without spin–orbit coupling. The plasma frequency is Drude's, unscreened. All electrons are taken to have one mean free path λ, which isn't calculated. Correlations that make electrons heavier are left out."], "values": {"plasma_frequency_eV": 4.66, "rms_fermi_velocity_1e5_m_per_s": 4.16, "resistivity_times_mean_free_path_1e-16_ohm_m2": 10.1, "lowest_plasma_frequency_eV": 4.12, "highest_plasma_frequency_eV": 5.54, "resistivity_times_mean_free_path_along_best_axis_1e-16_ohm_m2": 7.17, "resistivity_times_mean_free_path_along_worst_axis_1e-16_ohm_m2": 12.9}, "structure": {"cell": {"a": 4.61, "b": 6.728, "c": 14.023}, "sites": [["Zr", "4g", 0, 0.2444, 0], ["Zr", "8l", 0, 0.2506, 0.3314], ["Rh", "2b", 0, 0.5, 0.5], ["Rh", "4i", 0, 0, 0.161], ["Rh", "4j", 0.5, 0, 0.3215], ["Au", "2c", 0.5, 0.5, 0]], "relaxed_in": "r²SCAN", "starting_structure": "a calculated one from the Alexandria database"}, "ground_state": {"method": "r²SCAN", "program": "dft", "energy_above_hull_meV_per_atom": 101, "magnetic_order": "none"}, "notes_on_the_results": {"notes": ["The plasma frequency is 5.54 eV along b, 4.18 along a and 4.12 along c, with a root mean square of 4.66. On their own k-mesh, these sums have 0.87 states per eV and atom at the Fermi level.", "The resistivity times λ is 7.17 × 10⁻¹⁶ Ω m² along b, 12.5 along a and 12.9 along c, with a harmonic mean of 10.1."]}, "run_times": {"this_property": ["r²SCAN single point with band energies, 12 runs (12 atoms, 192 k-points): from 13 s (bands at 65 k-points) to 85 s (bands at 963 k-points) on 16 vCPUs, summing to 7.5 min.", "BoltzTraP2, band interpolation and Boltzmann transport, 5 runs (12 atoms, 9 bands): from 3 s (65 irreducible k-points) to 50 s (2,887 irreducible k-points) on 4 vCPUs (AMD EPYC), summing to 72 s.", "Together these used 2.1 vCPU-hours."]}}